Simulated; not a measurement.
{"material": "Co₂Si on AlGaAs₂(001)", "family": "semiconductors under one contact", "design": {"semiconductor": "AlGaAs2", "face": "(001)", "contact": "Co2Si"}, "name": "Co₂Si on AlGaAs₂(001)", "semiconductor": "AlGaAs2", "semiconductor_face": "(001)", "contact": "Co2Si", "contact_structure": "Co₂Si type", "contact_space_group": "Pnma", "spin": "collinear, started from parallel moments", "terminating_element": null, "segregated_element": null, "method": "Periodic cells of alternating semiconductor and contact, each with two interfaces and its own orientation of the contact, which takes the strain. The learned potential PET-MAD chose each cell's endings and arrangement. Our DFT code then relaxed all but the semiconductor's middle in r²SCAN (PAW, 480 eV). A barrier joins r²SCAN's Fermi level to the bulk's HSE06 band edges through the electrostatic potential in that middle, with spin–orbit coupling in the valence edge. It and the interface energy are means of the cell's two interfaces. The interface energy is against the bulk semiconductor and the strained contact, whose strain energy is r²SCAN's, at the chemical potentials given, which are in the middle of any range that is left free, and against the pure element for any added atoms. What any stress in that crystal adds to their difference is taken out. The comparison with measurements doesn't test that strain energy. The interface energy with no reservoir has each cell at the potentials that favour it least, of those that the two crystals allow with the difference between the two mixed elements held as given. A relaxation has settled once its forces are under 0.12 eV/Å and the next step promises under 0.03 eV, or once they are under 0.35 eV/Å and two steps have gained under 0.03 eV.", "check_against_measurements": {"summary": "The calculated electron barriers were compared with 84 published values, for cleanly laid metals and a few silicides on 16 semiconductors, and their difference between two semiconductors under one contact was 0.42 eV off (root mean square), or 0.38 eV without two partly finished cases. Diamond, SiC, GaN and ZnO were then set aside, as their barriers had been 0.6 to 1.2 eV off in separate checks of changing the contact, and on the other eleven it was 0.30 eV off, against 0.58 eV for predicting none, with barriers that were 0.16 eV too low on average, and nearly 0.4 eV on ZnS, ZnTe and CdTe. The difference between two contacts on one III–V crystal was worse than predicting none, and so was that between two nitrides or other such compounds on Si or Ge. On Ge, counting a later comparison, six of the seven contacts that were calculated under 0.35 eV measure 0.49 to 0.60. The ordered alloys, InAs, GaSb, AlSb, AlP, BP, BAs, BeTe, CdSe, the polar faces of CdS, compound contacts on any of these but Si and Ge, hole barriers, interface energies and the effect of changing the face are unchecked.", "properties": {"electron barrier": {"bar": "missed, with an error in a change of 0.42 eV, against a bar of 0.40 and 1.50 for predicting no change, once two partly finished cases are counted", "least_change_taken_as_resolved": "0.45 eV"}}, "failed": {"a barrier's change between two contacts on one III–V crystal": "an error in a change of 0.22 eV, against a bar of 0.40 and 0.17 for predicting no change", "a barrier's change between two nitrides or other such compounds on Si or Ge": "an error in a change of 0.36 eV, against a bar of 0.40 and 0.26 for predicting no change"}}, "notes": ["arsenic's chemical potential is against its layers as r²SCAN relaxed them, which lie much further apart than in grey arsenic", "every interface is clean and at 0 K; the search lets the outer 3 to 4 Å of each crystal mix, which for a reactive metal can take up most or all of the contact, as that may be only 11 Å thick", "the search is short and can miss the lowest arrangement, and the barriers have no image lowering or band bending", "the k-mesh is shifted to leave out the zone's centre, so states at a band's very edge aren't sampled; a negative barrier means that the Fermi level lies in the band, and its size is rough", "VASP supplied the band edges' small steps from the k-mesh to the true extrema, and the spin–orbit shift", "the two mixed elements' chemical potentials differ as the energies of formation of AlAs and GaAs do, or as nearly as the contact allows", "AlGaAs₂ is an ordered crystal, which stands for the alloy with equal parts", "a parent compound's calculated gap is 0.2 to 0.4 eV too narrow, so this crystal's is probably narrower than the real alloy's"], "caution": "Some of these results are doubtful; see the notes after them.", "electron_barrier_eV": 0.97, "hole_barrier_eV": 0.77, "hse06_band_gap_eV": 1.74, "interface_energy_J_per_m2": 1.61, "interface_energy_with_no_reservoir_J_per_m2": 1.81, "values_are": "means over the cells", "cells_without_a_result": 0, "barrier_standard_error_eV": 0.12, "barrier_standard_error_is": "from these cells' scatter", "chemical_potentials_against_the_elements_eV": {"Al": -0.79, "Ga": -0.45, "As": -0.45, "Co": -0.25, "Si": -0.5}, "cells": [{"contact_face": "(010)", "contact_strains_percent": [0.9, -5.5], "area_angstrom2": 96.7, "formula": "Al24As49Co96Ga24Si48", "electron_barrier_eV": 1.2, "hole_barrier_eV": 0.54, "interface_energy_J_per_m2": 1.43, "k_mesh": [4, 2, 1], "largest_force_eV_per_angstrom": 0.094, "relaxation_settled": true, "thickest_mixed_layer_angstrom": 0.0, "contact_atoms": 144, "contact_atoms_over_3.6_angstrom_from_the_semiconductors": 108, "structure_from_the_learned_potential": {"lattice_angstrom": [[8.029, 0.0, 0.0], [0.0, 12.044, 0.0], [1.409, -1.569, 37.927]], "species": ["Co", "Co", "Co", "Co", "Co", "Co", "Co", "Co", "Si", "Co", "Co", "Si", "Si", "Co", "Si", "Si", "Co", "Si", "Co", "Co", "Si", "Co", "Si", "Si", "Co", "Si", "Si", "Co", "Si", "Co", "Co", "Co", "Co", "Co", "Co", "Co", "As", "As", "As", "Al", "Al", "Al", "Al", "Al", "As", "Al", "As", "As", "As", "As", "As", "As", "Ga", "Ga", "Ga", "Ga", "Ga", "Ga", "As", "As", "As", "As", "As", "As", "Al", "Al", "Al", "Al", "Al", "Al", "As", "As", "As", "As", "As", "As", "Ga", "Ga", "Ga", "Ga", "Ga", "Ga", "As", "As", "As", "As", "As", "As", "Al", "Al", "Al", "Al", "Al", "Al", "As", "As", "As", "As", "As", "As", "Ga", "Ga", "Ga", "Ga", "Ga", "Ga", "As", "As", "As", "As", "As", "As", "Al", "Al", "Al", "Al", "Al", "Al", "As", "As", "As", "As", "As", "As", "Ga", "Ga", "Ga", "Ga", "Ga", "Ga", "As", "As", "As", "Co", "Co", "Co", "Co", "Co", "Co", "Si", "Co", "Si", "Si", "Si", "Si", "Si", "Co", "Co", "Co", "Co", "Co", "Co", "Si", "Co", "Si", "Si", "Co", "Si", "Si", "Si", "Co", "Co", "Co", "Co", "Co", "Co", "Co", "Co", "Co", "Co", "Co", "Co", "Si", "Si", "Si", "Co", "Co", "Co", "Si", "Si", "Si", "Co", "Co", "Co", "Co", "Co", "Co", "Co", "Co", "Co", "Si", "Si", "Si", "Co", "Co", "Co", "Co", "Co", "Co", "Co", "Co", "Co", "Si", "Si", "Si", "Co", "Co", "Co", "Si", "Si", "Si", "Co", "Co", "Co", "Si", "Si", "Si", "Co", "Co", "Co", "Co", "Co", "Co", "Co", "Co", "Co", "Si", "Si", "Si", "Co", "Co", "Co", "Co", "Co", "Co", "Co", "Co", "Co", "Si", "Si", "Si"], "cartesian_positions_angstrom": [[5.477, 4.934, -14.555], [2.403, 5.571, -14.551], [7.845, 9.611, -14.522], [5.116, 1.53, -14.527], [0.092, 0.944, -14.51], [2.762, 8.986, -14.482], [5.227, 9.591, -14.306], [6.351, 7.455, -14.312], [6.811, 3.025, -14.281], [2.543, 1.557, -14.31], [0.999, 3.416, -14.275], [3.624, 3.578, -14.284], [4.124, 7.061, -14.248], [7.894, 5.593, -14.263], [0.922, 7.622, -14.226], [6.319, 11.603, -14.221], [3.705, 11.462, -14.217], [1.499, 11.124, -14.182], [3.869, 5.294, -12.615], [2.438, 7.26, -12.585], [6.131, 5.685, -12.596], [5.157, 3.273, -12.581], [6.875, 9.305, -12.572], [1.458, 5.14, -12.564], [7.884, 11.377, -12.517], [0.768, 1.652, -12.506], [4.181, 1.168, -12.516], [6.541, 1.336, -12.477], [3.482, 9.749, -12.492], [1.268, 9.43, -12.425], [2.523, 2.994, -12.212], [5.098, 8.001, -12.182], [7.686, 3.818, -12.171], [5.295, 11.014, -12.169], [7.77, 7.197, -12.102], [2.371, 12.017, -12.053], [3.982, 3.948, -10.74], [1.412, 7.975, -10.675], [6.688, 12.031, -10.659], [3.755, 6.594, -10.632], [7.8, 5.352, -10.428], [6.429, 2.591, -10.345], [1.604, 10.588, -10.239], [2.288, 1.598, -10.126], [6.163, 7.301, -10.145], [5.632, 9.764, -9.958], [0.23, 2.048, -8.633], [4.3, 1.948, -8.648], [3.649, 10.054, -8.598], [7.809, 10.111, -8.574], [3.257, 6.031, -8.284], [0.755, 5.964, -8.261], [4.043, 12.018, -7.153], [8.0, 0.064, -7.146], [4.039, 3.887, -7.142], [-0.006, 8.122, -7.126], [3.814, 8.14, -7.06], [0.196, 3.902, -7.025], [6.022, 0.005, -5.674], [6.093, 4.027, -5.741], [5.95, 8.013, -5.755], [2.009, 0.014, -5.708], [2.133, 3.973, -5.574], [1.901, 8.062, -5.574], [6.022, 10.037, -4.256], [6.022, 2.007, -4.256], [6.022, 6.022, -4.256], [2.007, 10.037, -4.256], [2.007, 2.007, -4.256], [2.007, 6.022, -4.256], [0.0, 10.037, -2.844], [0.0, 2.007, -2.844], [0.0, 6.022, -2.844], [4.015, 10.037, -2.844], [4.015, 2.007, -2.844], [4.015, 6.022, -2.844], [0.0, 0.0, -1.422], [8.029, 4.015, -1.422], [8.029, 8.029, -1.422], [4.015, 12.044, -1.422], [4.015, 4.015, -1.422], [4.015, 8.029, -1.422], [6.022, 0.0, 0.0], [6.022, 4.015, 0.0], [6.022, 8.029, 0.0], [2.007, 0.0, 0.0], [2.007, 4.015, 0.0], [2.007, 8.029, 0.0], [6.022, 10.037, 1.411], [6.022, 2.007, 1.411], [6.022, 6.022, 1.411], [2.007, 10.037, 1.411], [2.007, 2.007, 1.411], [2.007, 6.022, 1.411], [0.0, 10.037, 2.822], [0.0, 2.007, 2.822], [0.0, 6.022, 2.822], [4.015, 10.037, 2.822], [4.015, 2.007, 2.822], [4.015, 6.022, 2.822], [0.0, 0.0, 4.245], [8.029, 4.015, 4.245], [8.029, 8.029, 4.245], [4.015, 12.044, 4.245], [4.015, 4.015, 4.245], [4.015, 8.029, 4.245], [6.024, -0.031, 5.648], [6.025, 4.071, 5.662], [6.01, 8.041, 5.638], [2.02, 0.024, 5.688], [2.011, 3.96, 5.677], [2.001, 8.008, 5.71], [6.168, 2.016, 6.965], [5.926, 10.004, 7.076], [1.919, 10.066, 7.088], [1.955, 5.941, 7.096], [5.939, 6.097, 7.097], [2.166, 1.997, 7.189], [0.053, 2.012, 8.465], [7.922, 10.008, 8.485], [4.336, 1.937, 8.506], [7.933, 6.032, 8.518], [3.939, 5.969, 8.528], [3.92, 10.038, 8.548], [7.757, 12.013, 9.91], [4.815, 3.973, 9.916], [2.93, 7.82, 9.97], [7.742, 4.05, 9.975], [7.977, 8.006, 10.033], [4.85, 11.886, 10.104], [2.349, 0.602, 10.432], [2.27, 3.563, 10.484], [5.332, 8.719, 10.507], [6.399, 3.758, 11.891], [6.446, 0.275, 11.943], [1.311, 8.199, 11.976], [1.123, 11.731, 12.077], [4.024, 7.712, 12.146], [3.753, 4.148, 12.185], [4.899, 2.097, 12.239], [2.225, 2.045, 12.215], [2.287, 6.163, 12.28], [7.547, 10.233, 12.291], [7.981, 1.908, 12.28], [5.386, 5.798, 12.288], [2.747, 9.9, 12.299], [3.708, 0.115, 12.291], [5.046, 10.12, 12.292], [6.605, 8.208, 12.317], [1.067, 4.192, 12.312], [7.686, 6.118, 12.322], [1.073, 9.94, 14.03], [5.307, 11.944, 14.004], [6.379, 1.917, 14.022], [8.046, 7.907, 14.028], [7.506, 4.508, 14.032], [3.739, 5.908, 14.078], [2.161, 0.478, 14.083], [2.531, 3.945, 14.102], [4.876, 8.585, 14.123], [7.959, 0.077, 14.144], [5.328, 4.103, 14.154], [2.665, 8.102, 14.162], [3.814, 2.046, 14.19], [1.219, 5.989, 14.251], [6.107, 6.628, 14.25], [6.575, 10.026, 14.285], [0.766, 2.552, 14.27], [3.48, 10.601, 14.291], [3.719, 3.968, 16.016], [6.387, 11.991, 16.01], [1.05, 7.976, 16.023], [5.412, 5.43, 16.05], [0.051, 1.406, 16.059], [2.737, 9.436, 16.066], [1.253, 4.251, 16.061], [3.944, 0.253, 16.017], [6.63, 8.267, 16.051], [2.509, 6.207, 16.045], [5.157, 2.194, 15.999], [7.869, 10.22, 16.052], [2.253, 1.972, 16.102], [4.941, 10.003, 16.118], [7.605, 5.987, 16.058], [4.355, 7.464, 16.025], [7.013, 3.448, 15.997], [1.667, 11.478, 16.014], [0.646, 2.561, 17.923], [3.332, 10.592, 17.93], [6.018, 6.566, 17.924], [2.502, 3.81, 17.902], [5.173, 11.848, 17.895], [7.854, 7.839, 17.912], [3.75, 5.746, 17.907], [6.416, 1.734, 17.884], [1.075, 9.762, 17.915], [2.756, 8.011, 17.909], [5.424, 3.997, 17.894], [0.07, -0.017, 17.898], [1.254, 6.065, 17.919], [3.942, 2.042, 17.912], [6.62, 10.074, 17.936], [7.606, 4.588, 17.897], [2.262, 0.566, 17.907], [4.949, 8.591, 17.921], [3.73, 3.935, 19.763], [6.405, 11.968, 19.756], [1.059, 7.951, 19.773], [5.417, 5.417, 19.776], [0.055, 1.41, 19.774], [2.742, 9.441, 19.779], [1.248, 4.251, 19.782], [3.927, 0.23, 19.792], [6.611, 8.26, 19.807], [2.496, 6.188, 19.784], [5.168, 2.169, 19.782], [7.844, 10.204, 19.805], [2.248, 1.976, 19.79], [4.933, 10.005, 19.811], [7.607, 5.997, 19.8], [4.365, 7.437, 19.769], [7.024, 3.429, 19.752], [1.676, 11.457, 19.759], [0.675, 2.506, 21.697], [3.363, 10.513, 21.725], [6.027, 6.514, 21.706], [2.476, 3.814, 21.64], [5.173, 11.831, 21.649], [7.86, 7.817, 21.671], [3.74, 5.756, 21.624], [6.408, 1.727, 21.616], [1.07, 9.768, 21.625], [2.768, 8.031, 21.557], [5.425, 4.013, 21.57], [0.076, -0.002, 21.562], [1.285, 6.04, 21.686], [3.933, 2.028, 21.67], [6.629, 10.043, 21.709], [7.641, 4.564, 21.641], [2.288, 0.53, 21.657], [4.969, 8.567, 21.68]]}, "structure_relaxed_in_r2scan": {"lattice_angstrom": [[8.029, 0.0, 0.0], [0.0, 12.044, 0.0], [1.49, -1.576, 38.354]], "species": ["Co", "Co", "Co", "Co", "Co", "Co", "Co", "Co", "Si", "Co", "Co", "Si", "Si", "Co", "Si", "Si", "Co", "Si", "Co", "Co", "Si", "Co", "Si", "Si", "Co", "Si", "Si", "Co", "Si", "Co", "Co", "Co", "Co", "Co", "Co", "Co", "As", "As", "As", "Al", "Al", "Al", "Al", "Al", "As", "Al", "As", "As", "As", "As", "As", "As", "Ga", "Ga", "Ga", "Ga", "Ga", "Ga", "As", "As", "As", "As", "As", "As", "Al", "Al", "Al", "Al", "Al", "Al", "As", "As", "As", "As", "As", "As", "Ga", "Ga", "Ga", "Ga", "Ga", "Ga", "As", "As", "As", "As", "As", "As", "Al", "Al", "Al", "Al", "Al", "Al", "As", "As", "As", "As", "As", "As", "Ga", "Ga", "Ga", "Ga", "Ga", "Ga", "As", "As", "As", "As", "As", "As", "Al", "Al", "Al", "Al", "Al", "Al", "As", "As", "As", "As", "As", "As", "Ga", "Ga", "Ga", "Ga", "Ga", "Ga", "As", "As", "As", "Co", "Co", "Co", "Co", "Co", "Co", "Si", "Co", "Si", "Si", "Si", "Si", "Si", "Co", "Co", "Co", "Co", "Co", "Co", "Si", "Co", "Si", "Si", "Co", "Si", "Si", "Si", "Co", "Co", "Co", "Co", "Co", "Co", "Co", "Co", "Co", "Co", "Co", "Co", "Si", "Si", "Si", "Co", "Co", "Co", "Si", "Si", "Si", "Co", "Co", "Co", "Co", "Co", "Co", "Co", "Co", "Co", "Si", "Si", "Si", "Co", "Co", "Co", "Co", "Co", "Co", "Co", "Co", "Co", "Si", "Si", "Si", "Co", "Co", "Co", "Si", "Si", "Si", "Co", "Co", "Co", "Si", "Si", "Si", "Co", "Co", "Co", "Co", "Co", "Co", "Co", "Co", "Co", "Si", "Si", "Si", "Co", "Co", "Co", "Co", "Co", "Co", "Co", "Co", "Co", "Si", "Si", "Si"], "cartesian_positions_angstrom": [[5.232, 4.978, -14.723], [2.419, 5.61, -14.69], [7.843, 9.662, -14.655], [5.126, 1.599, -14.675], [-0.125, 0.97, -14.653], [2.55, 9.055, -14.641], [5.123, 9.509, -14.402], [6.366, 7.434, -14.399], [6.776, 3.135, -14.306], [2.44, 1.468, -14.394], [1.012, 3.404, -14.369], [3.507, 3.526, -14.392], [4.06, 7.159, -14.329], [7.801, 5.515, -14.406], [0.836, 7.576, -14.382], [6.195, 11.568, -14.311], [3.722, 11.463, -14.317], [1.453, 11.225, -14.199], [3.804, 5.337, -12.67], [2.389, 7.328, -12.694], [6.088, 5.582, -12.732], [5.111, 3.315, -12.691], [6.819, 9.269, -12.693], [1.456, 5.129, -12.686], [7.823, 11.409, -12.573], [0.725, 1.622, -12.627], [4.156, 1.144, -12.652], [6.467, 1.368, -12.552], [3.431, 9.689, -12.619], [1.172, 9.466, -12.513], [2.518, 2.92, -12.276], [5.034, 7.868, -12.275], [7.677, 3.868, -12.215], [5.26, 10.919, -12.208], [7.725, 7.113, -12.178], [2.36, 12.0, -12.087], [3.943, 3.951, -10.792], [1.344, 7.976, -10.734], [6.599, 12.069, -10.698], [3.668, 6.607, -10.67], [7.783, 5.372, -10.432], [6.41, 2.654, -10.385], [1.664, 10.589, -10.238], [2.298, 1.601, -10.156], [6.133, 7.323, -10.208], [5.701, 9.786, -9.936], [0.216, 2.067, -8.665], [4.307, 1.92, -8.65], [3.679, 10.043, -8.601], [7.853, 10.135, -8.574], [3.236, 6.03, -8.312], [0.737, 5.978, -8.256], [4.037, 12.019, -7.135], [7.992, 0.091, -7.146], [4.018, 3.878, -7.163], [0.004, 8.133, -7.126], [3.825, 8.123, -7.061], [0.182, 3.904, -7.023], [6.02, 0.003, -5.671], [6.074, 4.027, -5.748], [5.958, 8.015, -5.756], [1.997, 0.013, -5.711], [2.127, 3.972, -5.586], [1.91, 8.063, -5.58], [6.022, 10.037, -4.256], [6.022, 2.007, -4.256], [6.022, 6.022, -4.256], [2.007, 10.037, -4.256], [2.007, 2.007, -4.256], [2.007, 6.022, -4.256], [0.0, 10.037, -2.844], [0.0, 2.007, -2.844], [0.0, 6.022, -2.844], [4.015, 10.037, -2.844], [4.015, 2.007, -2.844], [4.015, 6.022, -2.844], [0.0, 0.0, -1.422], [8.029, 4.015, -1.422], [8.029, 8.029, -1.422], [4.015, 12.044, -1.422], [4.015, 4.015, -1.422], [4.015, 8.029, -1.422], [6.022, 0.0, 0.0], [6.022, 4.015, 0.0], [6.022, 8.029, 0.0], [2.007, 0.0, 0.0], [2.007, 4.015, 0.0], [2.007, 8.029, 0.0], [6.022, 10.037, 1.411], [6.022, 2.007, 1.411], [6.022, 6.022, 1.411], [2.007, 10.037, 1.411], [2.007, 2.007, 1.411], [2.007, 6.022, 1.411], [0.0, 10.037, 2.822], [0.0, 2.007, 2.822], [0.0, 6.022, 2.822], [4.015, 10.037, 2.822], [4.015, 2.007, 2.822], [4.015, 6.022, 2.822], [0.0, 0.0, 4.245], [8.029, 4.015, 4.245], [8.029, 8.029, 4.245], [4.015, 12.044, 4.245], [4.015, 4.015, 4.245], [4.015, 8.029, 4.245], [6.025, -0.022, 5.645], [6.024, 4.074, 5.656], [6.013, 8.039, 5.635], [2.019, 0.029, 5.699], [2.008, 3.952, 5.678], [2.002, 8.006, 5.715], [6.172, 2.022, 6.974], [5.963, 10.009, 7.067], [1.933, 10.064, 7.104], [1.963, 5.934, 7.097], [5.925, 6.094, 7.096], [2.152, 1.997, 7.212], [0.043, 2.03, 8.513], [7.932, 10.023, 8.513], [4.33, 1.971, 8.516], [7.934, 6.023, 8.503], [3.932, 5.996, 8.56], [3.967, 10.111, 8.55], [7.695, 12.035, 9.961], [4.816, 4.002, 9.962], [2.784, 7.915, 9.978], [7.727, 4.074, 10.017], [7.919, 7.996, 10.018], [4.862, 11.956, 10.123], [2.31, 0.544, 10.422], [2.271, 3.563, 10.487], [5.268, 8.548, 10.44], [6.358, 3.71, 11.909], [6.409, 0.313, 12.041], [1.179, 8.358, 12.006], [1.079, 11.671, 12.086], [3.909, 7.648, 12.1], [3.707, 4.299, 12.217], [4.825, 2.136, 12.339], [2.245, 2.014, 12.24], [2.182, 6.194, 12.348], [7.508, 10.185, 12.353], [7.997, 1.9, 12.396], [5.436, 5.829, 12.411], [2.75, 9.92, 12.422], [3.703, 0.088, 12.313], [5.035, 10.062, 12.239], [6.505, 8.125, 12.367], [1.01, 4.148, 12.352], [7.727, 6.12, 12.23], [1.075, 10.051, 14.151], [5.228, 12.124, 14.105], [6.397, 2.036, 14.123], [7.979, 8.084, 14.127], [7.457, 4.382, 14.034], [3.754, 6.043, 14.174], [2.141, 0.368, 14.092], [2.512, 4.107, 14.18], [4.858, 8.43, 14.12], [7.88, 0.114, 14.221], [5.22, 4.131, 14.221], [2.559, 8.136, 14.187], [3.668, 2.096, 14.258], [1.022, 6.048, 14.293], [6.316, 6.532, 14.41], [6.386, 10.123, 14.29], [0.925, 2.506, 14.383], [3.639, 10.556, 14.415], [3.698, 4.01, 16.137], [6.362, 12.044, 16.126], [1.062, 8.008, 16.125], [5.357, 5.492, 16.201], [-0.001, 1.478, 16.189], [2.697, 9.509, 16.195], [1.194, 4.244, 16.177], [3.884, 0.251, 16.163], [6.579, 8.275, 16.158], [2.427, 6.175, 16.129], [5.086, 2.192, 16.107], [7.771, 10.228, 16.125], [2.276, 2.011, 16.291], [4.968, 10.04, 16.312], [7.64, 6.032, 16.304], [4.274, 7.528, 16.141], [6.948, 3.513, 16.106], [1.605, 11.533, 16.12], [0.617, 2.582, 18.085], [3.301, 10.621, 18.096], [5.986, 6.604, 18.093], [2.469, 3.892, 18.065], [5.15, 11.916, 18.07], [7.839, 7.91, 18.062], [3.715, 5.832, 18.055], [6.378, 1.812, 18.038], [1.037, 9.846, 18.045], [2.667, 8.053, 18.078], [5.34, 4.036, 18.058], [-0.019, 0.018, 18.045], [1.202, 6.097, 18.085], [3.871, 2.083, 18.077], [6.555, 10.106, 18.093], [7.561, 4.566, 18.08], [2.203, 0.554, 18.081], [4.889, 8.581, 18.099], [3.713, 3.954, 19.954], [6.396, 11.971, 19.961], [1.044, 7.965, 19.968], [5.362, 5.506, 19.954], [0.003, 1.49, 19.948], [2.682, 9.532, 19.962], [1.181, 4.206, 20.009], [3.856, 0.185, 20.025], [6.547, 8.223, 20.025], [2.432, 6.123, 19.987], [5.091, 2.11, 19.979], [7.779, 10.133, 19.994], [2.246, 1.984, 19.983], [4.928, 10.013, 20.012], [7.608, 6.004, 19.986], [4.266, 7.491, 19.983], [6.932, 3.473, 19.961], [1.568, 11.512, 19.967], [0.759, 2.444, 21.979], [3.436, 10.454, 22.017], [6.112, 6.465, 21.968], [2.49, 3.94, 21.897], [5.171, 11.948, 21.916], [7.863, 7.948, 21.934], [3.732, 5.841, 21.863], [6.396, 1.806, 21.825], [1.056, 9.854, 21.849], [2.701, 8.061, 21.758], [5.356, 4.04, 21.738], [0.018, 0.03, 21.763], [1.199, 6.088, 21.934], [3.851, 2.072, 21.928], [6.558, 10.099, 21.962], [7.681, 4.493, 21.892], [2.326, 0.456, 21.925], [5.017, 8.503, 21.935]]}}, {"contact_face": "(011)", "contact_strains_percent": [1.5, -3.2], "area_angstrom2": 112.8, "formula": "Al27As56Co85Ga28Si48", "electron_barrier_eV": 0.83, "hole_barrier_eV": 0.91, "interface_energy_J_per_m2": 1.88, "k_mesh": [4, 2, 1], "largest_force_eV_per_angstrom": 0.103, "relaxation_settled": true, "thickest_mixed_layer_angstrom": 0.0, "contact_atoms": 133, "contact_atoms_over_3.6_angstrom_from_the_semiconductors": 83, "structure_from_the_learned_potential": {"lattice_angstrom": [[4.015, 8.029, 0.0], [-12.044, 4.015, 0.0], [2.811, -3.952, 35.01]], "species": ["Co", "Co", "Co", "Co", "Co", "Co", "Co", "Co", "Co", "Co", "Co", "Co", "Co", "Co", "Co", "Co", "Co", "Co", "Co", "Co", "Co", "Co", "Co", "Si", "Co", "Si", "Si", "Si", "Si", "Si", "Si", "Si", "Co", "Si", "Si", "Si", "Si", "Co", "Co", "Co", "Co", "Co", "Al", "Al", "Al", "Al", "Al", "Al", "As", "As", "As", "As", "As", "As", "As", "Ga", "Ga", "Ga", "Ga", "Ga", "Ga", "Ga", "As", "As", "As", "As", "As", "As", "As", "Al", "Al", "Al", "Al", "Al", "Al", "Al", "As", "As", "As", "As", "As", "As", "As", "Ga", "Ga", "Ga", "Ga", "Ga", "Ga", "Ga", "As", "As", "As", "As", "As", "As", "As", "Al", "Al", "Al", "Al", "Al", "Al", "Al", "As", "As", "As", "As", "As", "As", "As", "Ga", "Ga", "Ga", "Ga", "Ga", "Ga", "Ga", "As", "As", "As", "As", "As", "As", "As", "Al", "Al", "Al", "Al", "Al", "Al", "Al", "As", "As", "As", "As", "As", "As", "As", "Ga", "Ga", "Ga", "Ga", "Ga", "Ga", "Ga", "As", "As", "As", "As", "As", "As", "As", "Co", "Co", "Co", "Co", "Co", "Si", "Si", "Co", "Si", "Si", "Co", "Si", "Si", "Co", "Si", "Si", "Si", "Co", "Si", "Co", "Si", "Si", "Co", "Co", "Co", "Co", "Co", "Co", "Co", "Co", "Co", "Co", "Co", "Co", "Co", "Co", "Co", "Co", "Co", "Co", "Co", "Co", "Co", "Si", "Si", "Si", "Si", "Si", "Si", "Si", "Si", "Si", "Si", "Si", "Si", "Co", "Co", "Co", "Co", "Co", "Co", "Co", "Co", "Co", "Co", "Co", "Co", "Co", "Co", "Co", "Co", "Co", "Co", "Co", "Co", "Co", "Co", "Co", "Co", "Si", "Si", "Si", "Si", "Si", "Si", "Si", "Si", "Si", "Si", "Si", "Si"], "cartesian_positions_angstrom": [[-7.417, 10.174, -14.381], [-4.741, 6.212, -14.339], [-2.104, 2.148, -14.351], [0.877, 4.784, -14.351], [-8.452, 4.79, -14.335], [-1.83, 8.801, -14.317], [-4.97, 10.513, -13.462], [0.342, 2.439, -13.452], [-10.72, 4.258, -13.454], [-2.322, 6.441, -13.408], [-7.192, 6.771, -13.394], [-4.519, 2.712, -13.4], [2.164, 6.742, -13.393], [-1.309, 4.235, -13.282], [-8.85, 8.554, -13.254], [0.456, 8.522, -13.205], [-6.113, 4.574, -13.159], [-3.979, 8.273, -13.123], [-3.786, 4.819, -12.306], [0.011, 6.085, -12.3], [-2.633, 10.195, -12.26], [-9.383, 6.066, -12.268], [-1.256, 0.844, -12.244], [-7.916, 10.741, -12.217], [-6.486, 8.882, -12.174], [1.246, 4.089, -12.2], [-2.606, 2.733, -12.178], [-5.229, 6.678, -12.133], [-1.557, 8.088, -12.137], [-7.996, 4.187, -12.142], [-11.321, 5.3, -11.466], [-4.549, 9.629, -11.362], [-9.94, 3.506, -11.369], [-1.842, 5.209, -11.304], [-5.315, 3.577, -11.221], [1.17, 7.633, -11.223], [-8.31, 7.832, -11.229], [-0.587, 3.127, -11.056], [-7.115, 5.998, -11.01], [-4.296, 1.534, -11.017], [2.436, 5.685, -11.014], [-3.24, 6.951, -10.911], [0.399, 5.134, -10.047], [-2.383, 9.179, -9.963], [-1.996, 1.653, -9.92], [-9.325, 5.226, -9.9], [-5.065, 5.537, -9.837], [-6.261, 10.257, -9.534], [0.274, 2.268, -8.793], [-8.517, 9.93, -8.756], [-3.065, 6.422, -8.622], [-4.065, 1.887, -8.609], [-7.437, 5.98, -8.546], [-4.088, 9.965, -8.344], [-0.548, 6.06, -8.104], [3.94, 8.035, -7.354], [-3.995, 4.08, -7.363], [-8.064, 8.025, -7.227], [-7.922, 4.008, -7.053], [0.027, 8.104, -6.966], [-0.053, 3.967, -6.943], [-3.958, 8.054, -6.914], [-10.069, 4.034, -5.794], [2.037, 3.991, -5.678], [-5.905, 4.025, -5.702], [-6.074, 8.019, -5.689], [2.082, 8.051, -5.691], [-2.116, 3.969, -5.677], [-1.968, 8.058, -5.552], [-6.022, 10.037, -4.256], [-10.037, 6.022, -4.256], [-6.022, 2.007, -4.256], [-6.022, 6.022, -4.256], [2.007, 6.022, -4.256], [-2.007, 2.007, -4.256], [-2.007, 6.022, -4.256], [-4.015, 10.037, -2.844], [-8.029, 6.022, -2.844], [-4.015, 2.007, -2.844], [-4.015, 6.022, -2.844], [-8.029, 10.037, -2.844], [0.0, 2.007, -2.844], [0.0, 6.022, -2.844], [-8.029, 4.015, -1.422], [-8.029, 8.029, -1.422], [-4.015, 4.015, -1.422], [-4.015, 8.029, -1.422], [0.0, 0.0, -1.422], [0.0, 4.015, -1.422], [0.0, 8.029, -1.422], [-10.037, 4.015, 0.0], [2.007, 4.015, 0.0], [-6.022, 4.015, 0.0], [-6.022, 8.029, 0.0], [2.007, 8.029, 0.0], [-2.007, 4.015, 0.0], [-2.007, 8.029, 0.0], [-6.022, 10.037, 1.411], [-10.037, 6.022, 1.411], [-6.022, 2.007, 1.411], [-6.022, 6.022, 1.411], [2.007, 6.022, 1.411], [-2.007, 2.007, 1.411], [-2.007, 6.022, 1.411], [-4.015, 10.037, 2.822], [-8.029, 6.022, 2.822], [-4.015, 2.007, 2.822], [-4.015, 6.022, 2.822], [-8.029, 10.037, 2.822], [0.0, 2.007, 2.822], [0.0, 6.022, 2.822], [-8.029, 4.015, 4.245], [-8.029, 8.029, 4.245], [-4.015, 4.015, 4.245], [-4.015, 8.029, 4.245], [0.0, 0.0, 4.245], [0.0, 4.015, 4.245], [0.0, 8.029, 4.245], [-10.033, 4.019, 5.728], [2.031, 4.003, 5.65], [-6.032, 4.038, 5.654], [-6.015, 8.031, 5.694], [2.013, 7.995, 5.698], [-2.02, 4.021, 5.622], [-2.022, 8.006, 5.696], [-2.026, 2.036, 7.006], [-6.039, 2.036, 7.032], [-2.081, 5.962, 7.084], [2.092, 5.954, 7.105], [-6.042, 6.018, 7.104], [-9.949, 6.071, 7.116], [-6.073, 10.021, 7.144], [-0.007, 5.951, 8.377], [-0.021, 2.126, 8.373], [-3.994, 10.034, 8.476], [-4.024, 2.052, 8.446], [-4.084, 5.763, 8.57], [-7.953, 6.198, 8.617], [-8.028, 9.939, 8.687], [-3.757, 7.874, 9.661], [0.12, 7.995, 9.654], [-0.131, 0.124, 9.703], [-8.114, 4.102, 9.817], [-0.084, 4.049, 9.902], [-4.106, 3.76, 10.241], [-7.865, 8.047, 10.519], [-1.781, 7.61, 11.019], [-10.207, 4.386, 11.093], [1.94, 8.218, 11.142], [1.802, 3.844, 11.466], [-4.98, 8.502, 11.669], [-6.529, 3.708, 11.777], [-1.972, 4.347, 11.768], [-6.413, 10.199, 12.096], [-4.205, 3.508, 12.677], [-6.835, 7.772, 12.808], [-10.492, 6.052, 12.868], [-1.581, 6.346, 12.935], [-3.13, 1.451, 12.943], [-8.346, 9.508, 12.997], [-3.936, 10.224, 13.024], [-2.713, 8.299, 13.074], [-6.054, 5.7, 13.083], [2.45, 7.309, 13.114], [-0.064, 3.591, 13.167], [-9.534, 3.856, 13.29], [1.791, 4.637, 13.806], [-0.367, 1.06, 13.965], [-8.647, 6.707, 13.971], [0.496, 6.682, 13.979], [-4.517, 7.139, 13.957], [-3.109, 5.11, 14.031], [-1.985, 3.054, 14.026], [-5.973, 2.61, 14.077], [-5.778, 9.205, 14.14], [-7.534, 4.411, 14.153], [-0.803, 8.539, 14.183], [-7.344, 11.11, 14.304], [-5.117, 4.739, 14.95], [-0.655, 5.013, 14.972], [1.572, 8.743, 15.019], [-7.846, 8.735, 15.077], [-9.985, 5.046, 15.114], [-3.297, 9.053, 15.141], [-6.743, 6.565, 15.214], [0.408, 2.827, 15.251], [-4.065, 2.554, 15.28], [-2.272, 6.865, 15.273], [2.539, 6.52, 15.361], [-4.975, 10.864, 15.37], [-0.153, 0.496, 16.196], [-2.797, 4.498, 16.171], [-9.226, 7.095, 16.2], [-5.485, 8.496, 16.223], [0.132, 7.101, 16.205], [-6.531, 3.125, 16.225], [-7.141, 10.493, 16.396], [-1.726, 2.475, 16.26], [-4.386, 6.496, 16.21], [1.319, 4.831, 16.25], [-1.327, 8.893, 16.353], [-8.015, 4.89, 16.324], [2.071, 7.593, 17.301], [-4.586, 3.587, 17.277], [-7.279, 7.57, 17.279], [-1.543, 5.987, 17.278], [-4.188, 9.998, 17.288], [-10.917, 5.979, 17.282], [-8.78, 9.312, 17.418], [-3.39, 1.345, 17.4], [-6.054, 5.372, 17.364], [-0.475, 3.971, 17.377], [-3.154, 7.972, 17.397], [-9.841, 3.971, 17.426], [-0.988, 1.629, 18.307], [-3.653, 5.641, 18.283], [-6.339, 9.63, 18.332], [0.832, 5.905, 18.325], [-1.829, 9.938, 18.34], [-8.537, 5.914, 18.326], [-8.017, 11.448, 18.531], [-2.639, 3.448, 18.536], [-5.318, 7.441, 18.537], [1.824, 3.7, 18.549], [-0.82, 7.73, 18.544], [-7.506, 3.73, 18.54], [-10.722, 5.374, 19.451], [-1.338, 5.378, 19.46], [-4.03, 9.428, 19.424], [1.59, 8.024, 19.475], [-5.072, 4.005, 19.467], [-7.799, 7.988, 19.472], [-9.646, 3.359, 19.571], [-0.263, 3.366, 19.572], [-2.93, 7.391, 19.545], [2.774, 5.756, 19.587], [-3.879, 1.788, 19.59], [-6.57, 5.778, 19.564], [-0.482, 0.464, 20.529], [-3.122, 4.482, 20.596], [-5.878, 8.492, 20.525], [-0.045, 6.879, 20.557], [-6.737, 2.834, 20.545], [-9.454, 6.846, 20.549]]}, "structure_relaxed_in_r2scan": {"lattice_angstrom": [[4.015, 8.029, 0.0], [-12.044, 4.015, 0.0], [2.933, -3.887, 35.119]], "species": ["Co", "Co", "Co", "Co", "Co", "Co", "Co", "Co", "Co", "Co", "Co", "Co", "Co", "Co", "Co", "Co", "Co", "Co", "Co", "Co", "Co", "Co", "Co", "Si", "Co", "Si", "Si", "Si", "Si", "Si", "Si", "Si", "Co", "Si", "Si", "Si", "Si", "Co", "Co", "Co", "Co", "Co", "Al", "Al", "Al", "Al", "Al", "Al", "As", "As", "As", "As", "As", "As", "As", "Ga", "Ga", "Ga", "Ga", "Ga", "Ga", "Ga", "As", "As", "As", "As", "As", "As", "As", "Al", "Al", "Al", "Al", "Al", "Al", "Al", "As", "As", "As", "As", "As", "As", "As", "Ga", "Ga", "Ga", "Ga", "Ga", "Ga", "Ga", "As", "As", "As", "As", "As", "As", "As", "Al", "Al", "Al", "Al", "Al", "Al", "Al", "As", "As", "As", "As", "As", "As", "As", "Ga", "Ga", "Ga", "Ga", "Ga", "Ga", "Ga", "As", "As", "As", "As", "As", "As", "As", "Al", "Al", "Al", "Al", "Al", "Al", "Al", "As", "As", "As", "As", "As", "As", "As", "Ga", "Ga", "Ga", "Ga", "Ga", "Ga", "Ga", "As", "As", "As", "As", "As", "As", "As", "Co", "Co", "Co", "Co", "Co", "Si", "Si", "Co", "Si", "Si", "Co", "Si", "Si", "Co", "Si", "Si", "Si", "Co", "Si", "Co", "Si", "Si", "Co", "Co", "Co", "Co", "Co", "Co", "Co", "Co", "Co", "Co", "Co", "Co", "Co", "Co", "Co", "Co", "Co", "Co", "Co", "Co", "Co", "Si", "Si", "Si", "Si", "Si", "Si", "Si", "Si", "Si", "Si", "Si", "Si", "Co", "Co", "Co", "Co", "Co", "Co", "Co", "Co", "Co", "Co", "Co", "Co", "Co", "Co", "Co", "Co", "Co", "Co", "Co", "Co", "Co", "Co", "Co", "Co", "Si", "Si", "Si", "Si", "Si", "Si", "Si", "Si", "Si", "Si", "Si", "Si"], "cartesian_positions_angstrom": [[-7.485, 10.127, -14.407], [-4.826, 6.182, -14.386], [-2.185, 2.093, -14.344], [0.801, 4.717, -14.382], [-8.546, 4.728, -14.342], [-1.9, 8.751, -14.344], [-5.071, 10.45, -13.485], [0.228, 2.384, -13.474], [-10.774, 4.241, -13.468], [-2.396, 6.396, -13.445], [-7.294, 6.708, -13.456], [-4.592, 2.664, -13.424], [2.087, 6.686, -13.447], [-1.359, 4.191, -13.31], [-8.905, 8.542, -13.301], [0.405, 8.496, -13.238], [-6.165, 4.56, -13.182], [-4.016, 8.246, -13.166], [-3.817, 4.793, -12.386], [-0.038, 6.042, -12.348], [-2.675, 10.189, -12.28], [-9.467, 6.076, -12.299], [-1.283, 0.701, -12.229], [-7.934, 10.64, -12.233], [-6.499, 8.765, -12.176], [1.186, 4.048, -12.201], [-2.662, 2.669, -12.147], [-5.298, 6.634, -12.161], [-1.628, 8.034, -12.132], [-8.047, 4.174, -12.109], [-11.367, 5.281, -11.455], [-4.592, 9.605, -11.388], [-10.002, 3.459, -11.359], [-1.904, 5.173, -11.322], [-5.293, 3.524, -11.211], [0.994, 7.624, -11.202], [-8.451, 7.901, -11.219], [-0.644, 3.062, -11.024], [-7.245, 6.101, -11.054], [-4.363, 1.477, -10.983], [2.353, 5.786, -11.019], [-3.33, 6.87, -10.872], [0.309, 5.12, -10.085], [-2.47, 9.117, -9.98], [-2.051, 1.576, -9.895], [-9.341, 5.219, -9.931], [-5.241, 5.53, -9.88], [-6.194, 10.264, -9.479], [0.272, 2.246, -8.79], [-8.491, 9.963, -8.784], [-3.176, 6.299, -8.587], [-4.094, 1.88, -8.604], [-7.443, 5.988, -8.552], [-4.051, 9.962, -8.286], [-0.577, 6.042, -8.099], [3.922, 8.039, -7.357], [-3.976, 4.066, -7.357], [-8.071, 8.049, -7.247], [-7.927, 4.031, -7.035], [0.009, 8.092, -6.971], [-0.042, 3.962, -6.946], [-3.985, 7.998, -6.919], [-10.084, 4.038, -5.778], [2.042, 3.997, -5.67], [-5.903, 4.03, -5.69], [-6.095, 8.018, -5.682], [2.071, 8.047, -5.683], [-2.107, 3.965, -5.662], [-1.983, 8.051, -5.552], [-6.022, 10.037, -4.256], [-10.037, 6.022, -4.256], [-6.022, 2.007, -4.256], [-6.022, 6.022, -4.256], [2.007, 6.022, -4.256], [-2.007, 2.007, -4.256], [-2.007, 6.022, -4.256], [-4.015, 10.037, -2.844], [-8.029, 6.022, -2.844], [-4.015, 2.007, -2.844], [-4.015, 6.022, -2.844], [-8.029, 10.037, -2.844], [0.0, 2.007, -2.844], [0.0, 6.022, -2.844], [-8.029, 4.015, -1.422], [-8.029, 8.029, -1.422], [-4.015, 4.015, -1.422], [-4.015, 8.029, -1.422], [0.0, 0.0, -1.422], [0.0, 4.015, -1.422], [0.0, 8.029, -1.422], [-10.037, 4.015, 0.0], [2.007, 4.015, 0.0], [-6.022, 4.015, 0.0], [-6.022, 8.029, 0.0], [2.007, 8.029, 0.0], [-2.007, 4.015, 0.0], [-2.007, 8.029, 0.0], [-6.022, 10.037, 1.411], [-10.037, 6.022, 1.411], [-6.022, 2.007, 1.411], [-6.022, 6.022, 1.411], [2.007, 6.022, 1.411], [-2.007, 2.007, 1.411], [-2.007, 6.022, 1.411], [-4.015, 10.037, 2.822], [-8.029, 6.022, 2.822], [-4.015, 2.007, 2.822], [-4.015, 6.022, 2.822], [-8.029, 10.037, 2.822], [0.0, 2.007, 2.822], [0.0, 6.022, 2.822], [-8.029, 4.015, 4.245], [-8.029, 8.029, 4.245], [-4.015, 4.015, 4.245], [-4.015, 8.029, 4.245], [0.0, 0.0, 4.245], [0.0, 4.015, 4.245], [0.0, 8.029, 4.245], [-10.038, 4.016, 5.715], [2.028, 4.003, 5.641], [-6.033, 4.034, 5.64], [-6.021, 8.042, 5.686], [2.011, 8.001, 5.688], [-2.016, 4.023, 5.617], [-2.019, 8.021, 5.684], [-2.027, 2.038, 7.017], [-6.036, 2.042, 7.044], [-2.055, 5.977, 7.071], [2.098, 5.956, 7.098], [-6.058, 6.02, 7.08], [-9.974, 6.064, 7.111], [-6.094, 10.033, 7.156], [0.013, 5.947, 8.375], [-0.027, 2.113, 8.395], [-4.006, 10.04, 8.466], [-4.023, 2.045, 8.454], [-4.077, 5.792, 8.512], [-7.971, 6.187, 8.59], [-8.054, 9.95, 8.702], [-3.764, 7.887, 9.643], [0.159, 7.976, 9.675], [-0.18, 0.128, 9.783], [-8.09, 4.092, 9.819], [-0.096, 4.048, 9.919], [-4.086, 3.836, 10.163], [-7.861, 7.987, 10.485], [-1.785, 7.599, 10.973], [-10.189, 4.342, 11.082], [1.887, 8.37, 11.238], [1.815, 3.837, 11.477], [-4.939, 8.479, 11.67], [-6.49, 3.711, 11.754], [-1.944, 4.374, 11.744], [-6.412, 10.182, 12.094], [-4.183, 3.742, 12.579], [-6.816, 7.772, 12.735], [-10.467, 6.002, 12.862], [-1.537, 6.355, 12.932], [-3.358, 1.625, 12.952], [-8.32, 9.431, 13.019], [-3.922, 10.186, 12.992], [-2.646, 8.305, 13.052], [-6.105, 5.706, 13.042], [2.539, 7.242, 13.074], [-0.065, 3.515, 13.154], [-9.526, 3.814, 13.292], [1.8, 4.526, 13.822], [-0.38, 1.037, 13.944], [-8.584, 6.67, 13.894], [0.551, 6.661, 13.943], [-4.505, 7.132, 13.904], [-3.082, 5.155, 14.058], [-2.014, 3.078, 14.019], [-5.927, 2.572, 14.017], [-5.752, 9.203, 14.128], [-7.542, 4.365, 14.16], [-0.803, 8.495, 14.228], [-7.332, 11.084, 14.295], [-5.133, 4.714, 14.939], [-0.648, 4.975, 14.966], [1.556, 8.726, 14.975], [-7.82, 8.689, 15.109], [-9.997, 5.017, 15.134], [-3.293, 9.009, 15.152], [-6.697, 6.568, 15.207], [0.454, 2.821, 15.264], [-4.032, 2.572, 15.283], [-2.223, 6.856, 15.305], [2.564, 6.514, 15.337], [-4.934, 10.853, 15.394], [-0.14, 0.5, 16.185], [-2.764, 4.498, 16.183], [-9.2, 7.089, 16.155], [-5.441, 8.455, 16.214], [0.175, 7.073, 16.209], [-6.497, 3.104, 16.201], [-7.113, 10.495, 16.405], [-1.683, 2.462, 16.266], [-4.326, 6.474, 16.228], [1.354, 4.834, 16.265], [-1.292, 8.879, 16.398], [-7.977, 4.885, 16.343], [2.093, 7.589, 17.32], [-4.572, 3.583, 17.308], [-7.271, 7.571, 17.312], [-1.522, 5.979, 17.336], [-4.173, 9.98, 17.33], [-10.901, 5.973, 17.327], [-8.759, 9.325, 17.452], [-3.361, 1.345, 17.419], [-6.025, 5.38, 17.391], [-0.436, 3.972, 17.399], [-3.109, 7.965, 17.432], [-9.815, 3.98, 17.449], [-0.974, 1.624, 18.359], [-3.642, 5.635, 18.344], [-6.324, 9.633, 18.376], [0.858, 5.878, 18.39], [-1.804, 9.919, 18.403], [-8.504, 5.894, 18.376], [-7.963, 11.473, 18.559], [-2.583, 3.474, 18.548], [-5.266, 7.478, 18.565], [1.898, 3.71, 18.566], [-0.751, 7.741, 18.585], [-7.438, 3.742, 18.558], [-10.667, 5.386, 19.515], [-1.285, 5.374, 19.535], [-3.976, 9.43, 19.481], [1.644, 8.022, 19.53], [-5.025, 4.009, 19.514], [-7.734, 8.005, 19.52], [-9.592, 3.367, 19.613], [-0.19, 3.376, 19.612], [-2.873, 7.405, 19.594], [2.837, 5.766, 19.644], [-3.826, 1.783, 19.637], [-6.507, 5.785, 19.612], [-0.433, 0.485, 20.57], [-3.082, 4.497, 20.649], [-5.823, 8.509, 20.587], [-0.014, 6.9, 20.635], [-6.71, 2.859, 20.608], [-9.4, 6.871, 20.601]]}}, {"contact_face": "(001)", "contact_strains_percent": [6.2, -1.5], "area_angstrom2": 112.8, "formula": "Al36As57Co93Ga29Si48", "electron_barrier_eV": 0.88, "hole_barrier_eV": 0.86, "interface_energy_J_per_m2": 1.53, "rough_electron_barriers_at_the_semiconductors_upper_and_lower_faces_from_the_field_in_its_middle_eV": [1.23, 0.53], "depth_of_the_deepest_atom_whose_bonding_differs_from_the_bulks_angstrom": 4.5, "k_mesh": [4, 2, 1], "largest_force_eV_per_angstrom": 0.107, "relaxation_settled": true, "thickest_mixed_layer_angstrom": 0.0, "contact_atoms": 141, "contact_atoms_over_3.6_angstrom_from_the_semiconductors": 86, "structure_from_the_learned_potential": {"lattice_angstrom": [[4.015, 8.029, 0.0], [-12.044, 4.015, 0.0], [-3.297, -1.836, 37.695]], "species": ["Co", "Co", "Co", "Co", "Co", "Co", "Si", "Si", "Si", "Si", "Si", "Si", "Co", "Co", "Co", "Co", "Co", "Co", "Co", "Co", "Co", "Co", "Si", "Co", "Co", "Si", "Si", "Si", "Si", "Si", "Co", "Co", "Co", "Co", "Co", "Co", "Al", "Al", "Al", "Al", "Al", "Al", "Al", "Al", "As", "As", "As", "As", "As", "As", "As", "As", "Ga", "Ga", "Ga", "Ga", "Ga", "Ga", "Ga", "As", "As", "As", "As", "As", "As", "As", "Al", "Al", "Al", "Al", "Al", "Al", "Al", "As", "As", "As", "As", "As", "As", "As", "Ga", "Ga", "Ga", "Ga", "Ga", "Ga", "Ga", "As", "As", "As", "As", "As", "As", "As", "Al", "Al", "Al", "Al", "Al", "Al", "Al", "As", "As", "As", "As", "As", "As", "As", "Ga", "Ga", "Ga", "Ga", "Ga", "Ga", "Ga", "As", "As", "As", "As", "As", "As", "As", "Al", "Al", "Al", "Al", "Al", "Al", "Al", "As", "As", "As", "As", "As", "As", "As", "Ga", "Ga", "Ga", "Ga", "Ga", "Ga", "Ga", "As", "As", "As", "As", "As", "Al", "Al", "As", "As", "Ga", "Al", "Al", "Al", "Al", "Al", "Co", "Co", "Co", "Si", "Si", "Si", "Si", "Si", "Co", "Si", "Co", "Co", "Co", "Co", "Co", "Co", "Co", "Co", "Co", "Co", "Co", "Si", "Si", "Si", "Si", "Si", "Si", "Co", "Co", "Co", "Co", "Co", "Co", "Co", "Co", "Co", "Co", "Co", "Co", "Si", "Si", "Si", "Si", "Si", "Si", "Co", "Co", "Co", "Co", "Co", "Co", "Co", "Co", "Co", "Co", "Co", "Co", "Si", "Si", "Si", "Si", "Si", "Si", "Co", "Co", "Co", "Co", "Co", "Co", "Co", "Co", "Co", "Co", "Co", "Co", "Si", "Si", "Si", "Si", "Si", "Si", "Co", "Co", "Co", "Co", "Co", "Co", "Co", "Co", "Co", "Co", "Co", "Co", "Si", "Si", "Si", "Si", "Si", "Si", "Co", "Co", "Co", "Co", "Co", "Co"], "cartesian_positions_angstrom": [[-6.865, 8.407, -13.98], [-3.518, 10.447, -13.977], [2.481, 8.415, -13.927], [-10.223, 6.397, -13.933], [-4.172, 4.408, -13.929], [-0.845, 6.404, -13.874], [-5.235, 2.453, -13.157], [-4.627, 8.537, -13.138], [-11.301, 4.487, -13.112], [-8.005, 6.516, -13.095], [1.362, 6.505, -13.058], [-1.934, 4.528, -13.007], [-6.702, 4.648, -12.988], [-0.688, 2.589, -12.872], [-5.979, 10.626, -12.895], [-9.384, 8.601, -12.864], [0.03, 8.63, -12.832], [-3.32, 6.609, -12.866], [-2.655, 9.007, -12.041], [3.393, 6.97, -12.013], [-5.959, 7.033, -11.97], [-9.277, 4.913, -11.919], [-7.334, 9.046, -11.914], [-3.21, 2.993, -11.856], [0.114, 4.907, -11.85], [-4.625, 5.091, -11.846], [1.384, 2.987, -11.816], [-1.346, 7.157, -11.772], [-7.906, 3.034, -11.803], [-1.981, 0.901, -11.749], [-5.676, 3.296, -11.116], [0.226, 1.183, -10.95], [-8.432, 7.186, -10.898], [-5.039, 9.335, -10.869], [0.756, 7.157, -10.813], [-2.253, 5.345, -10.726], [-6.99, 5.22, -10.645], [-3.928, 7.286, -10.63], [-1.196, 3.131, -10.544], [-6.642, 11.144, -10.534], [2.386, 5.31, -10.489], [-2.334, 9.516, -9.804], [-9.926, 5.762, -9.708], [-6.604, 8.157, -9.68], [-3.975, 2.928, -9.596], [-0.198, 5.433, -9.519], [-0.128, 8.503, -9.176], [-8.192, 9.979, -8.524], [-0.093, 1.878, -8.576], [-4.341, 9.961, -8.564], [-3.333, 6.186, -8.558], [-7.852, 6.196, -8.465], [-3.987, 4.191, -7.346], [0.009, 3.987, -7.289], [-3.963, 8.057, -7.108], [-8.068, 3.948, -7.153], [-8.08, 11.963, -7.109], [-8.007, 8.174, -6.901], [0.008, 8.11, -6.869], [-10.064, 4.024, -5.698], [1.935, 4.026, -5.693], [-5.982, 4.003, -5.811], [-5.952, 8.011, -5.62], [2.031, 8.016, -5.625], [-2.008, 4.008, -5.8], [-2.021, 8.052, -5.611], [-6.022, 10.037, -4.256], [-10.037, 6.022, -4.256], [-6.022, 2.007, -4.256], [-6.022, 6.022, -4.256], [2.007, 6.022, -4.256], [-2.007, 2.007, -4.256], [-2.007, 6.022, -4.256], [-4.015, 10.037, -2.844], [-8.029, 6.022, -2.844], [-4.015, 2.007, -2.844], [-4.015, 6.022, -2.844], [-8.029, 10.037, -2.844], [0.0, 2.007, -2.844], [0.0, 6.022, -2.844], [-8.029, 4.015, -1.422], [-8.029, 8.029, -1.422], [-4.015, 4.015, -1.422], [-4.015, 8.029, -1.422], [0.0, 0.0, -1.422], [0.0, 4.015, -1.422], [0.0, 8.029, -1.422], [-10.037, 4.015, 0.0], [2.007, 4.015, 0.0], [-6.022, 4.015, 0.0], [-6.022, 8.029, 0.0], [2.007, 8.029, 0.0], [-2.007, 4.015, 0.0], [-2.007, 8.029, 0.0], [-6.022, 10.037, 1.411], [-10.037, 6.022, 1.411], [-6.022, 2.007, 1.411], [-6.022, 6.022, 1.411], [2.007, 6.022, 1.411], [-2.007, 2.007, 1.411], [-2.007, 6.022, 1.411], [-4.015, 10.037, 2.822], [-8.029, 6.022, 2.822], [-4.015, 2.007, 2.822], [-4.015, 6.022, 2.822], [-8.029, 10.037, 2.822], [0.0, 2.007, 2.822], [0.0, 6.022, 2.822], [-8.029, 4.015, 4.245], [-8.029, 8.029, 4.245], [-4.015, 4.015, 4.245], [-4.015, 8.029, 4.245], [0.0, 0.0, 4.245], [0.0, 4.015, 4.245], [0.0, 8.029, 4.245], [-10.036, 4.033, 5.722], [2.005, 4.0, 5.673], [-6.03, 4.106, 5.636], [-6.031, 8.04, 5.676], [2.032, 7.974, 5.707], [-2.003, 3.937, 5.625], [-2.011, 8.037, 5.67], [-2.001, 5.938, 6.976], [-6.07, 2.108, 6.983], [-1.964, 1.967, 7.095], [-6.033, 10.02, 7.112], [-6.047, 6.069, 7.135], [2.064, 5.953, 7.139], [-10.028, 6.065, 7.153], [-4.065, 1.988, 8.345], [-3.953, 6.054, 8.415], [-0.026, 5.906, 8.423], [-4.006, 10.146, 8.463], [0.011, 1.944, 8.607], [-7.985, 9.847, 8.619], [-8.042, 6.153, 8.644], [-3.255, 8.116, 9.672], [-0.603, 7.973, 9.662], [-4.124, 3.985, 9.713], [3.884, 7.855, 9.936], [-8.33, 4.114, 9.946], [-0.086, 4.001, 9.97], [-7.664, 7.987, 10.379], [1.58, 7.909, 10.924], [-6.147, 4.122, 11.078], [-2.147, 4.074, 11.263], [-5.031, 8.195, 11.387], [-10.307, 3.905, 11.552], [-2.523, 1.846, 12.337], [-5.158, 5.925, 12.38], [1.03, 4.229, 12.384], [-1.702, 8.07, 12.442], [-8.408, 8.201, 12.858], [-5.484, 10.002, 13.137], [0.381, 1.376, 13.146], [0.95, 7.367, 13.223], [-2.471, 5.468, 13.257], [-5.833, 3.416, 13.341], [-0.994, 3.355, 13.496], [-3.718, 7.471, 13.546], [-0.398, 9.418, 13.779], [-2.697, 9.328, 14.484], [0.032, 5.202, 14.455], [-9.275, 5.112, 14.467], [-3.302, 3.222, 14.49], [3.461, 7.11, 14.485], [1.495, 3.063, 14.499], [-5.937, 7.292, 14.529], [-1.811, 1.074, 14.573], [-1.205, 7.117, 14.58], [-4.585, 5.208, 14.595], [-7.289, 9.207, 14.64], [-7.948, 3.199, 14.685], [-8.011, 6.801, 15.389], [1.398, 6.75, 15.485], [-4.687, 8.88, 15.507], [-11.34, 4.764, 15.511], [-1.951, 4.762, 15.52], [-5.342, 2.857, 15.622], [-6.618, 4.764, 15.715], [-0.547, 2.676, 15.707], [-5.973, 10.761, 15.739], [-3.222, 6.705, 15.767], [-9.28, 8.671, 15.748], [0.167, 8.645, 15.823], [0.566, 4.574, 16.528], [-2.131, 8.614, 16.56], [-2.801, 2.569, 16.584], [-5.489, 6.59, 16.582], [-8.82, 4.59, 16.596], [-8.175, 10.59, 16.602], [-4.132, 4.602, 16.999], [-10.171, 6.585, 16.931], [-7.508, 2.576, 17.015], [-0.811, 6.581, 16.989], [-1.498, 0.547, 16.988], [-6.839, 8.592, 16.97], [-7.924, 6.661, 17.734], [-1.908, 4.659, 17.816], [-11.28, 4.661, 17.806], [-4.58, 8.677, 17.792], [-5.249, 2.659, 17.86], [1.432, 6.66, 17.804], [-6.6, 4.771, 18.017], [-0.588, 2.761, 17.986], [-5.944, 10.801, 18.012], [-3.272, 6.798, 18.029], [0.067, 8.794, 18.047], [-9.292, 8.782, 18.011], [-5.958, 7.168, 18.929], [0.079, 5.139, 18.921], [-9.304, 5.178, 18.925], [-2.603, 9.167, 18.954], [-3.27, 3.153, 18.953], [3.405, 7.163, 18.94], [-4.632, 5.283, 19.152], [1.388, 3.249, 19.1], [-7.984, 3.282, 19.14], [-1.291, 7.272, 19.143], [-1.957, 1.259, 19.134], [-7.312, 9.286, 19.107], [-8.409, 7.35, 19.921], [-2.38, 5.348, 19.964], [0.279, 1.333, 19.945], [-5.065, 9.362, 19.94], [-5.729, 3.343, 19.984], [0.95, 7.346, 19.954], [-7.064, 5.353, 20.385], [-1.055, 3.333, 20.383], [-6.407, 11.379, 20.366], [-3.721, 7.353, 20.408], [-0.38, 9.364, 20.412], [2.286, 5.341, 20.378], [-5.968, 7.286, 21.201], [0.03, 5.271, 21.198], [-9.318, 5.273, 21.202], [-2.61, 9.29, 21.233], [-3.291, 3.252, 21.233], [3.381, 7.276, 21.207], [-4.582, 5.149, 21.426], [1.401, 3.149, 21.378], [-7.944, 3.151, 21.402], [-1.273, 7.17, 21.42], [-1.943, 1.14, 21.41], [-7.302, 9.176, 21.373], [-7.948, 6.794, 22.297], [-1.934, 4.765, 22.346], [-11.3, 4.768, 22.318], [-4.606, 8.802, 22.307], [-5.263, 2.766, 22.377], [1.395, 6.777, 22.322], [-6.579, 4.665, 22.528], [-0.574, 2.65, 22.532], [-5.925, 10.687, 22.473], [-3.228, 6.666, 22.578], [0.098, 8.674, 22.55], [-9.273, 8.675, 22.515], [-5.476, 6.584, 23.341], [0.53, 4.572, 23.344], [-8.809, 4.589, 23.335], [-2.155, 8.596, 23.398], [-2.815, 2.568, 23.39], [-8.186, 10.594, 23.34]]}, "structure_relaxed_in_r2scan": {"lattice_angstrom": [[4.015, 8.029, 0.0], [-12.044, 4.015, 0.0], [-3.286, -1.85, 37.73]], "species": ["Co", "Co", "Co", "Co", "Co", "Co", "Si", "Si", "Si", "Si", "Si", "Si", "Co", "Co", "Co", "Co", "Co", "Co", "Co", "Co", "Co", "Co", "Si", "Co", "Co", "Si", "Si", "Si", "Si", "Si", "Co", "Co", "Co", "Co", "Co", "Co", "Al", "Al", "Al", "Al", "Al", "Al", "Al", "Al", "As", "As", "As", "As", "As", "As", "As", "As", "Ga", "Ga", "Ga", "Ga", "Ga", "Ga", "Ga", "As", "As", "As", "As", "As", "As", "As", "Al", "Al", "Al", "Al", "Al", "Al", "Al", "As", "As", "As", "As", "As", "As", "As", "Ga", "Ga", "Ga", "Ga", "Ga", "Ga", "Ga", "As", "As", "As", "As", "As", "As", "As", "Al", "Al", "Al", "Al", "Al", "Al", "Al", "As", "As", "As", "As", "As", "As", "As", "Ga", "Ga", "Ga", "Ga", "Ga", "Ga", "Ga", "As", "As", "As", "As", "As", "As", "As", "Al", "Al", "Al", "Al", "Al", "Al", "Al", "As", "As", "As", "As", "As", "As", "As", "Ga", "Ga", "Ga", "Ga", "Ga", "Ga", "Ga", "As", "As", "As", "As", "As", "Al", "Al", "As", "As", "Ga", "Al", "Al", "Al", "Al", "Al", "Co", "Co", "Co", "Si", "Si", "Si", "Si", "Si", "Co", "Si", "Co", "Co", "Co", "Co", "Co", "Co", "Co", "Co", "Co", "Co", "Co", "Si", "Si", "Si", "Si", "Si", "Si", "Co", "Co", "Co", "Co", "Co", "Co", "Co", "Co", "Co", "Co", "Co", "Co", "Si", "Si", "Si", "Si", "Si", "Si", "Co", "Co", "Co", "Co", "Co", "Co", "Co", "Co", "Co", "Co", "Co", "Co", "Si", "Si", "Si", "Si", "Si", "Si", "Co", "Co", "Co", "Co", "Co", "Co", "Co", "Co", "Co", "Co", "Co", "Co", "Si", "Si", "Si", "Si", "Si", "Si", "Co", "Co", "Co", "Co", "Co", "Co", "Co", "Co", "Co", "Co", "Co", "Co", "Si", "Si", "Si", "Si", "Si", "Si", "Co", "Co", "Co", "Co", "Co", "Co"], "cartesian_positions_angstrom": [[-6.86, 8.416, -14.007], [-3.518, 10.451, -14.001], [2.482, 8.421, -13.96], [-10.223, 6.4, -13.958], [-4.189, 4.404, -13.941], [-0.844, 6.404, -13.908], [-5.23, 2.432, -13.15], [-4.621, 8.53, -13.121], [-11.287, 4.488, -13.107], [-7.998, 6.521, -13.08], [1.377, 6.503, -13.061], [-1.94, 4.522, -13.01], [-6.706, 4.658, -12.985], [-0.681, 2.592, -12.864], [-5.964, 10.627, -12.902], [-9.373, 8.605, -12.861], [0.041, 8.614, -12.834], [-3.307, 6.597, -12.863], [-2.664, 9.011, -12.033], [3.38, 6.995, -12.011], [-5.971, 7.034, -11.946], [-9.289, 4.912, -11.894], [-7.328, 9.054, -11.915], [-3.214, 3.005, -11.837], [0.107, 4.923, -11.836], [-4.638, 5.101, -11.829], [1.383, 2.994, -11.81], [-1.354, 7.178, -11.787], [-7.909, 3.034, -11.796], [-1.996, 0.906, -11.746], [-5.689, 3.301, -11.111], [0.2, 1.19, -10.928], [-8.449, 7.194, -10.906], [-5.089, 9.339, -10.881], [0.728, 7.154, -10.814], [-2.234, 5.363, -10.741], [-7.004, 5.218, -10.643], [-3.927, 7.3, -10.634], [-1.2, 3.146, -10.551], [-6.667, 11.151, -10.553], [2.418, 5.33, -10.483], [-2.343, 9.529, -9.791], [-9.925, 5.766, -9.695], [-6.61, 8.131, -9.683], [-3.992, 2.943, -9.591], [-0.2, 5.433, -9.506], [-0.133, 8.528, -9.161], [-8.175, 9.938, -8.499], [-0.106, 1.851, -8.574], [-4.366, 9.969, -8.569], [-3.209, 6.206, -8.553], [-7.857, 6.2, -8.434], [-3.98, 4.218, -7.371], [0.004, 3.974, -7.312], [-3.975, 8.063, -7.127], [-8.061, 3.941, -7.15], [-8.063, 11.942, -7.102], [-8.026, 8.146, -6.867], [-0.004, 8.126, -6.852], [-10.054, 4.025, -5.687], [1.913, 4.025, -5.678], [-5.977, 4.004, -5.801], [-5.952, 8.006, -5.617], [2.041, 8.014, -5.617], [-2.01, 4.005, -5.799], [-2.046, 8.05, -5.598], [-6.022, 10.037, -4.256], [-10.037, 6.022, -4.256], [-6.022, 2.007, -4.256], [-6.022, 6.022, -4.256], [2.007, 6.022, -4.256], [-2.007, 2.007, -4.256], [-2.007, 6.022, -4.256], [-4.015, 10.037, -2.844], [-8.029, 6.022, -2.844], [-4.015, 2.007, -2.844], [-4.015, 6.022, -2.844], [-8.029, 10.037, -2.844], [0.0, 2.007, -2.844], [0.0, 6.022, -2.844], [-8.029, 4.015, -1.422], [-8.029, 8.029, -1.422], [-4.015, 4.015, -1.422], [-4.015, 8.029, -1.422], [0.0, 0.0, -1.422], [0.0, 4.015, -1.422], [0.0, 8.029, -1.422], [-10.037, 4.015, 0.0], [2.007, 4.015, 0.0], [-6.022, 4.015, 0.0], [-6.022, 8.029, 0.0], [2.007, 8.029, 0.0], [-2.007, 4.015, 0.0], [-2.007, 8.029, 0.0], [-6.022, 10.037, 1.411], [-10.037, 6.022, 1.411], [-6.022, 2.007, 1.411], [-6.022, 6.022, 1.411], [2.007, 6.022, 1.411], [-2.007, 2.007, 1.411], [-2.007, 6.022, 1.411], [-4.015, 10.037, 2.822], [-8.029, 6.022, 2.822], [-4.015, 2.007, 2.822], [-4.015, 6.022, 2.822], [-8.029, 10.037, 2.822], [0.0, 2.007, 2.822], [0.0, 6.022, 2.822], [-8.029, 4.015, 4.245], [-8.029, 8.029, 4.245], [-4.015, 4.015, 4.245], [-4.015, 8.029, 4.245], [0.0, 0.0, 4.245], [0.0, 4.015, 4.245], [0.0, 8.029, 4.245], [-10.041, 4.036, 5.704], [2.001, 3.999, 5.655], [-6.032, 4.11, 5.617], [-6.03, 8.049, 5.663], [2.027, 7.981, 5.695], [-2.005, 3.939, 5.608], [-2.014, 8.038, 5.665], [-2.005, 5.932, 6.976], [-6.078, 2.119, 6.979], [-1.975, 1.978, 7.09], [-6.047, 10.031, 7.109], [-6.061, 6.07, 7.122], [2.05, 5.953, 7.128], [-10.038, 6.064, 7.148], [-4.074, 2.009, 8.339], [-3.972, 6.04, 8.396], [-0.029, 5.914, 8.417], [-4.019, 10.165, 8.453], [-0.004, 1.96, 8.593], [-8.005, 9.851, 8.597], [-8.047, 6.172, 8.62], [-3.279, 8.102, 9.635], [-0.66, 7.993, 9.626], [-4.151, 3.989, 9.733], [3.847, 7.87, 9.904], [-8.347, 4.136, 9.936], [-0.088, 4.012, 9.989], [-7.656, 8.005, 10.379], [1.536, 7.928, 10.909], [-6.172, 4.17, 11.092], [-2.169, 4.091, 11.255], [-5.019, 8.239, 11.39], [-10.343, 3.924, 11.506], [-2.53, 1.85, 12.331], [-5.15, 5.957, 12.372], [1.053, 4.27, 12.36], [-1.71, 8.078, 12.47], [-8.433, 8.223, 12.86], [-5.479, 10.078, 13.105], [0.385, 1.371, 13.136], [0.956, 7.319, 13.205], [-2.469, 5.478, 13.254], [-5.81, 3.379, 13.322], [-0.971, 3.346, 13.466], [-3.713, 7.467, 13.568], [-0.373, 9.396, 13.799], [-2.696, 9.329, 14.482], [0.046, 5.187, 14.432], [-9.245, 5.09, 14.436], [-3.308, 3.226, 14.473], [3.496, 7.097, 14.47], [1.514, 3.07, 14.49], [-5.916, 7.292, 14.539], [-1.79, 1.04, 14.531], [-1.209, 7.106, 14.581], [-4.595, 5.198, 14.572], [-7.25, 9.205, 14.614], [-7.943, 3.199, 14.68], [-7.993, 6.782, 15.357], [1.449, 6.706, 15.464], [-4.687, 8.883, 15.515], [-11.319, 4.757, 15.496], [-1.933, 4.746, 15.507], [-5.366, 2.886, 15.616], [-6.625, 4.775, 15.691], [-0.544, 2.66, 15.667], [-5.953, 10.77, 15.715], [-3.217, 6.679, 15.756], [-9.234, 8.662, 15.736], [0.218, 8.59, 15.813], [0.573, 4.564, 16.541], [-2.12, 8.618, 16.581], [-2.81, 2.55, 16.587], [-5.48, 6.584, 16.615], [-8.819, 4.598, 16.614], [-8.148, 10.587, 16.626], [-4.109, 4.604, 16.976], [-10.177, 6.584, 16.903], [-7.508, 2.572, 17.012], [-0.788, 6.585, 16.957], [-1.49, 0.539, 16.956], [-6.845, 8.578, 16.948], [-7.91, 6.655, 17.724], [-1.894, 4.675, 17.817], [-11.266, 4.662, 17.808], [-4.571, 8.679, 17.797], [-5.238, 2.664, 17.86], [1.45, 6.664, 17.802], [-6.602, 4.746, 18.017], [-0.615, 2.758, 17.975], [-5.95, 10.783, 18.014], [-3.275, 6.795, 18.034], [0.054, 8.791, 18.05], [-9.313, 8.769, 18.018], [-5.953, 7.178, 18.927], [0.1, 5.144, 18.909], [-9.29, 5.191, 18.924], [-2.587, 9.17, 18.961], [-3.247, 3.159, 18.948], [3.429, 7.165, 18.938], [-4.646, 5.291, 19.155], [1.368, 3.242, 19.102], [-7.999, 3.289, 19.156], [-1.297, 7.269, 19.143], [-1.965, 1.256, 19.134], [-7.322, 9.281, 19.111], [-8.406, 7.356, 19.96], [-2.377, 5.356, 19.998], [0.276, 1.338, 19.985], [-5.064, 9.37, 19.98], [-5.716, 3.352, 20.023], [0.951, 7.358, 19.987], [-7.065, 5.351, 20.365], [-1.052, 3.344, 20.362], [-6.398, 11.391, 20.35], [-3.729, 7.353, 20.394], [-0.381, 9.373, 20.397], [2.286, 5.352, 20.364], [-5.979, 7.28, 21.219], [0.02, 5.276, 21.212], [-9.326, 5.268, 21.226], [-2.62, 9.272, 21.263], [-3.3, 3.248, 21.258], [3.369, 7.278, 21.226], [-4.567, 5.146, 21.454], [1.426, 3.153, 21.399], [-7.916, 3.145, 21.436], [-1.265, 7.182, 21.445], [-1.932, 1.151, 21.438], [-7.289, 9.181, 21.398], [-7.959, 6.787, 22.315], [-1.94, 4.759, 22.36], [-11.314, 4.758, 22.348], [-4.623, 8.794, 22.328], [-5.292, 2.76, 22.395], [1.376, 6.773, 22.339], [-6.569, 4.676, 22.545], [-0.559, 2.658, 22.546], [-5.911, 10.689, 22.491], [-3.221, 6.669, 22.598], [0.103, 8.68, 22.57], [-9.264, 8.68, 22.532], [-5.466, 6.576, 23.384], [0.54, 4.566, 23.392], [-8.79, 4.586, 23.394], [-2.146, 8.591, 23.466], [-2.804, 2.56, 23.451], [-8.181, 10.588, 23.386]]}}], "notes_on_the_results": {"notes": ["the search could add or remove atoms at the chemical potentials given, as if from a reservoir, and the interface energy includes what that gained; had the two crystals been their only source, with pure elements left over or the alloy's proportions shifted, the same cells would give 1.81 J/m², or less if those elements reacted in turn", "along (001) this ordered alloy is a stack of pure planes, and the search tried only three of each face's four endings, so which parent compound's layer meets the contact, and a surplus of up to a plane, may come from that limit or from only a slight preference", "the learned potential has no spin; in r²SCAN the moments were started parallel, and some may have turned over; no other start was tried, though another order may lie lower, and the real crystal may be antiferromagnetic or nonmagnetic"]}, "run_times": ["structure search with the learned potential PET-MAD, 3 runs (241 to 263 atoms): 1,460 to 2,026 s each on 16 vCPUs (AMD EPYC).", "r²SCAN relaxation in our DFT code, 3 runs (241 to 263 atoms): 1,163 to 2,488 s each on 60 vCPUs (Intel Xeon).", "r²SCAN single point in our DFT code (241 atoms): 7,165 s on 60 vCPUs (Intel Xeon).", "r²SCAN single point in our DFT code, 2 runs (244 to 263 atoms): 624 to 1,479 s each on 60 vCPUs (Intel Xeon).", "r²SCAN relaxation of the bulk contact, strained and unstrained, in our DFT code, 3 runs (12 atoms): 278 to 1,818 s each on 4 vCPUs (AMD EPYC, Intel Xeon)."]}